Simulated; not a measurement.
{"material": "amorphous Ge₃₂As₁₀Te₅₈", "family": "chalcogenide glasses", "design": {"Ge": 32, "As": 10, "Sb": 0, "Si": 0, "Ga": 0, "chalcogens": {"Te": 100}}, "nominal_atomic_percent": {"Ge": 32, "As": 10, "Te": 58.0}, "method": "A learned potential (a NEP fitted to r²SCAN-D3) cooled 16 melts of about 400 atoms from 1400 K at 0.5 K/ps in LAMMPS. The melts were cooled under 0.1 GPa, which was then released. The densities and neighbours are the potential's, at 300 K, over the 16 that stayed amorphous. The mean coordination counts an atom's neighbours, which lie within 1.18 times the sum of the covalent radii. The neighbours are counted in the same way. The rest are means over small cells, which the potential quenched faster. r²SCAN-D3 in the DFT code relaxed the atoms without spin, in a cell whose volume the potential had set, and HSE06 was run on the result. A gap lies between a cell's highest filled and lowest empty levels at Γ. The gap without tail states leaves about four orbitals per hundred atoms out of each band. The formation energy is from the elements' crystals, with no correction. The quench is many orders of magnitude faster than any real melt's, and the glass has no hydrogen or pores, so a deposited film may be denser or lighter. This composition may crystallise or unmix when it is really melted. In tests r²SCAN-D3 lowered the potential's resting cells by 20 to 75 meV/atom, so the potential's structures are approximate.", "check_against_measurements": {"summary": "This method's density was compared with 44 bulk chalcogenide glasses. It was 5% low on average and 12% low at worst, and a change between any two was off by 4.4% (root mean square). Between like glasses of one series it did no better than keeping the volume of an atom constant. The error follows the composition, for a reason that is unchecked. Ge–As–Se glasses with at most 25% Ge and at least 60% Se were 6 to 10% too light and GeS₂ 12%, while selenides with 33 to 40% Ge were within 2%, glasses with Ga within about 3%, and tellurides 0 to 5% too light. The number density is the same quantity over the known mean mass, so it has the same errors. No deposited film was compared, and nor was any gap, formation energy or coordination number.", "properties": {"density": {"bar": "met", "least_change_taken_as_resolved": "13%"}, "number density": {"bar": "met", "least_change_taken_as_resolved": "13%"}}}, "density_g_per_cm3": {"mean": 5.243, "standard_error": 0.009}, "atoms_per_nm3": {"mean": 30.145, "standard_error": 0.054}, "mean_coordination": {"mean": 2.828, "standard_error": 0.006}, "formation_energy_ev_per_atom": {"mean": 0.064, "standard_error": 0.003}, "r2scan_gap_ev": {"mean": 0.526, "standard_error": 0.04}, "r2scan_gap_without_tail_states_ev": {"mean": 0.957, "standard_error": 0.019}, "hse06_gap_ev": {"mean": 0.778, "standard_error": 0.048}, "hse06_gap_without_tail_states_ev": {"mean": 1.272, "standard_error": 0.022}, "each_glass_density_g_per_cm3": [5.259, 5.185, 5.222, 5.291, 5.205, 5.25, 5.27, 5.298, 5.242, 5.26, 5.301, 5.207, 5.205, 5.277, 5.217, 5.201], "neighbours": {"As": {"As": {"number": 0.497, "distance_angstrom": 2.52}, "Ge": {"number": 1.033, "distance_angstrom": 2.505}, "Te": {"number": 1.503, "distance_angstrom": 2.666}}, "Ge": {"As": {"number": 0.323, "distance_angstrom": 2.505}, "Ge": {"number": 0.327, "distance_angstrom": 2.546}, "Te": {"number": 3.152, "distance_angstrom": 2.698}}, "Te": {"As": {"number": 0.259, "distance_angstrom": 2.666}, "Ge": {"number": 1.739, "distance_angstrom": 2.698}, "Te": {"number": 0.256, "distance_angstrom": 2.879}}}, "small_cells": {"asked": 6, "relaxed": 6, "with_hse06": 6, "whose_relaxation_ended_early": 0, "with_crystalline_order": 0}, "run_times": ["a learned potential's quench at 0.5 K/ps in LAMMPS, 4 melts to a run, 4 runs (400 atoms): 4,160 to 6,607 s each on 4 vCPUs (AMD EPYC, Intel Xeon).", "a learned potential's quench of 6 small cells in LAMMPS (81 atoms): 274 s on 4 vCPUs (AMD EPYC).", "r²SCAN-D3 relaxation, 6 runs (79 to 81 atoms): 197 to 594 s each on 16 vCPUs (AMD EPYC, Intel Xeon).", "r²SCAN-D3 single point, 6 runs (79 to 81 atoms): 8 to 18 s each on 16 vCPUs (AMD EPYC, Intel Xeon).", "HSE06 single point, 6 runs (79 to 81 atoms): 29 to 59 s each on 16 vCPUs (AMD EPYC)."]}